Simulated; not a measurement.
{"formula": "Zn2InSbO6", "space_group": "C2/c", "property": "refractive index and optical absorption", "method": {"name": "r²SCAN by independent particles, moved to HSE06's gap, without excitons, local fields, phonons or spin–orbit coupling", "program": "dft", "known_error": "In our tests on 54 crystals with direct gaps over 1.2 eV, it missed the refractive index measured below the gap by 3% on average, while Abbe numbers were about a quarter too high, and absorption near the edge was often only half the measured."}, "notes": ["If p, d or f levels of Sb form a band edge, spin–orbit coupling mixes them, which can brighten a weak or forbidden transition, though not one that parity forbids, and can shrink the spread between polarisations.", "The onsets share the error of HSE06's gap. In our tests on 31 oxides and halides of Zn, Cd, Ga, In, Ge, Sn or Sb, HSE06's gap was nearly always narrower than the measured one, by 0.55 eV on average.", "The remaining notes are on the crystal's structure and ground state.", "The gap of an oxide of Zn, Cd, In or tetravalent Sn in r²SCAN is often half the real one."], "structure": {"cell": {"a": 10.966, "b": 9.045, "c": 5.842, "beta": 112.13}, "sites": [["Zn", "8f", 0.2037, 0.0707, 0.1491], ["In", "4e", 0, 0.4015, 0.25], ["Sb", "4e", 0, 0.7665, 0.25], ["O", "8f", 0.0919, 0.2457, 0.1104], ["O", "8f", 0.1054, 0.4092, 0.6771], ["O", "8f", 0.1405, 0.0907, 0.7842]], "relaxed_in": "r²SCAN", "starting_structure": "a calculated one from the Alexandria database"}, "values": {"refractive_index_at_long_wavelengths": 1.88, "electronic_permittivity": 3.52, "refractive_index_at_589_nm": 1.93, "refractive_index_at_589_nm_by_polarisation": {"nearly perpendicular to the bc plane": 1.92, "at 10° from c": 1.93, "along b": 1.94}, "birefringence_at_long_wavelengths": 0.018, "birefringence_at_589_nm": 0.017, "abbe_number": 20, "onset_of_direct_absorption_at_1_per_μm_eV": 3.15, "onset_above_band_gap_eV": 0.27, "onset_of_direct_absorption_at_10_per_μm_eV": 4.45, "direct_absorption_at_589_nm_per_μm": 0, "efficiency_of_an_ideal_solar_cell_0.5_μm_thick_by_direct_absorption_percent": 3.2}, "ground_state": {"method": "r²SCAN", "program": "dft", "energy_above_hull_meV_per_atom": 91, "magnetic_order": "none"}, "notes_on_the_results": {"notes": ["Every transition is moved up by 1.19 eV, which makes the least direct gap 2.99 eV, as in HSE06. The band gap in HSE06 is 2.88 eV, and without phonons nothing is absorbed between the two.", "The transition across r²SCAN's least direct gap, at Γ, is forbidden or nearly so: its Kane energy 2|p|²/m is under 0.01 eV. The first transition at that point whose mean Kane energy is 1 eV or more lies 0.29 eV higher.", "Some polarisation reaches 1 per μm at 3.04 eV, and at 3.29 eV all of them do, a spread of 0.25 eV. The first polarisation lies at 28° from a and the last at 44° from c, 84° apart.", "Sunlight (AM1.5G) offers 2.6 mA/cm² above the band gap of 2.88 eV, of which a film 500 nm thick on a mirror, with no reflection at its front, absorbs 1.3 by direct transitions. With only the radiative loss of a perfect absorber with that gap, a film's efficiency would be 3.2%."]}, "run_times": {"this_property": ["HSE06 single point with band energies (20 atoms, 36 k-points, bands at 4 k-points): 24 s on 16 vCPUs (AMD EPYC).", "r²SCAN single point with independent-particle optics (20 atoms, 75 k-points, 147 bands, k·p interpolation between the k-points): 93 s on 4 vCPUs (AMD EPYC).", "r²SCAN single point with independent-particle optics (20 atoms, 75 k-points, 1 k-point for the optics, 29 empty bands): 33 s on 4 vCPUs (AMD EPYC).", "Together these used 15 vCPU-minutes."]}}